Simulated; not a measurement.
{"formula": "LiIn5O8", "space_group": "F-43m", "property": "electric field gradients and quadrupole couplings", "method": {"name": "r²SCAN", "program": "dft", "known_error": "In our tests on 74 crystals, 83 quadrupole couplings of various elements lay typically 10% from the measured ones, and within 25% four times in five, though small ones can be far off."}, "notes": ["The gradients are for atoms at rest. Vzz is the tensor's principal value of largest size. A coupling is the size of eQVzz/h, for the isotope's tabulated quadrupole moment Q (Stone, IAEA, INDC(NDS)-0833, 2021). A site's number counts its element's sites in the structure's order.", "Spin–orbit coupling is left out, which can move the gradients at and beside In. In our tests it moved some heavy elements' by next to nothing, and Bi's in Bi₂Se₃ by over half.", "The remaining notes are on the crystal's structure and ground state.", "The gap of an oxide of Zn, Cd, In or tetravalent Sn in r²SCAN is often half the real one."], "caution": "Some of these results are doubtful; see the notes after them.", "values": {"sites": {"Li": {"Vzz_1e21_V_per_m2": 0.0}, "In1": {"Vzz_1e21_V_per_m2": 0.0}, "In2": {"Vzz_1e21_V_per_m2": -1.74, "asymmetry": 0.0, "Vzz_axis": "along ⟨111⟩", "isotope": "115In", "quadrupole_coupling_size_MHz": 32.4, "highest_NQR_line_MHz": 5.4}, "O1": {"Vzz_1e21_V_per_m2": 5.76, "asymmetry": 0.0, "isotope": "17O", "quadrupole_coupling_size_MHz": 3.57, "highest_NQR_line_MHz": 1.07}, "O2": {"Vzz_1e21_V_per_m2": -1.87, "asymmetry": 0.0, "isotope": "17O", "quadrupole_coupling_size_MHz": 1.16, "highest_NQR_line_MHz": 0.348}}}, "structure": {"cell": {"a": 9.034}, "sites": [["Li", "4a", 0, 0, 0], ["In", "4c", 0.25, 0.25, 0.25], ["In", "16e", 0.6283, 0.6283, 0.6283], ["O", "16e", 0.384, 0.384, 0.384], ["O", "16e", 0.8669, 0.8669, 0.8669]], "relaxed_in": "r²SCAN", "starting_structure": "a calculated one from the Alexandria database"}, "ground_state": {"method": "r²SCAN", "program": "dft", "energy_above_hull_meV_per_atom": 56, "magnetic_order": "none"}, "notes_on_the_results": {"notes": ["By Löwdin's projections, In2's p orbital along the axis of Vzz holds 0.40 electrons, and the two across it 0.39 each on average. These counts move charge from anions to cations, so they compare only between sites with like neighbours, and to about 0.03 electron. In our tests an imbalance of under 0.2 electron followed the gradient poorly."]}, "run_times": {"this_property": ["r²SCAN single point with electric field gradients (14 atoms, 6×6×6 k-mesh): 12 s on 4 vCPUs (Intel Xeon).", "r²SCAN single point (14 atoms, 6×6×6 k-mesh): 14 s on 4 vCPUs (Intel Xeon).", "Together these used 1.7 vCPU-minutes."]}}